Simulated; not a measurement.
{"material": "amorphous SiO₂/largely crystalline HfO₂ with an oxide layer of 50% Ag and 50% Ba", "family": "dipole layers between amorphous silica and largely crystalline hafnia", "design": {"dopant": "Ag", "codopant": "Ba", "share": 50}, "added_cations_1e14_per_cm2": {"Ag": 3.63, "Ba": 3.63}, "method": "Learned potentials made this structure. NEP89 quenched the two films, and PET-MAD relaxed them, and then, with every mass set to 25 u, melted the middle of the stack at 5000 K, held it at 3200 K for 4.5 ps, cooled it to 1400 K in 9 ps and then to 100 K, and relaxed it. r²SCAN at 500 eV (PAW, Γ point, dipole correction) then relaxed it for up to 12 steps, towards 0.12 eV/Å. Atoms tagged 0 stayed where the potentials put them, and those tagged 2 moved as one body. The undoped stacks' and crystalline oxides' values were calculated beforehand in the DFT code, with the same PAW files. A threshold shift is the vacuum step of a blank, which is the same stack with a layer of HfO₂, less this stack's.", "check_against_measurements": "This method missed its check: for six elements, differences between mean shifts were 0.32 V off, where 0.25 was allowed and predicting no change gives 0.44. That supports a large change's direction, and not its size. The other quantities are unchecked. No measured shift was compared for Ag. No measured shift was compared for Ba.", "limits": "There is no silicon channel, gate metal or fixed charge, and the layer was put at the interface by hand. The potentials have no explicit long-range electrostatics. PET-MAD's energies favour large dipoles more than r²SCAN's do, so it probably exaggerates differences between layers. The slab's free faces can set its gap. The melt's height is fixed by an assumed volume for each oxide, which the added thickness mostly repeats.", "note": "This is one small glass. Its step scatters from glass to glass by 0.6 to 1.2 V, depending on the layer, so only the mean of many is a prediction. A state's shares are as the DFT code divides it among the atoms, and another division would give other shares.", "zero_of_the_shifts": "The blank only adds HfO₂ to HfO₂, which should shift nothing, yet its vacuum step lies 0.26 ± 0.05 V from that of the stack with no layer, for an unknown cause. So the zero of these shifts is unsure by about that much, and those from the blank were mostly more negative than the measured ones.", "threshold_shift_of_all_cells_V": {"mean": -1.157, "standard_error": 0.089, "cells": 121, "mean_from_the_stack_with_no_layer": -0.899}, "r2SCAN": {"vacuum_step_hafnia_less_silica_eV": 0.442, "slab_gap_eV": 2.57, "highest_filled_state_shares": {"O": 0.46, "Si": 0.0, "Hf": 0.03, "Ba": 0.0, "Ag": 0.5}, "lowest_empty_state_shares": {"O": 0.51, "Si": 0.07, "Hf": 0.06, "Ba": 0.02, "Ag": 0.34}, "threshold_shift_V": -1.532, "largest_force_left_eV_per_angstrom": 0.949, "dopants": {"Ag": {"effective_coordination_number": 2.76, "oxygen_bond_angstrom": 2.243, "share_of_its_oxygens_on_Si": 0.55, "share_of_its_oxygens_on_Hf": 0.55}, "Ba": {"effective_coordination_number": 5.54, "oxygen_bond_angstrom": 2.724, "share_of_its_oxygens_on_Si": 0.5, "share_of_its_oxygens_on_Hf": 0.58}}, "Si_O_Si_bridges": 44, "oxygens_on_one_Si": 8, "O_O_bonds": 0}, "structure_from_the_learned_potentials": {"cell_angstrom": [10.5, 10.5, 29.0], "elements": "O O O Si O O Si Si O O O O O O Si O O Si Si O O O Si O O Si Si Si Si O O O Si Si O O O O O O O O O Si O Si O O O O O O Si Si Si O Si O Si O Si O O Si O Si Si O O O O O O O Hf Hf O O O Hf O O O Hf O Hf Hf O O O O Hf O Hf O O Hf O Hf O Hf O O Hf O Hf O O O O O O Hf O O O O Hf Hf Hf O O O O O Hf O Hf O O O Hf Hf Hf O O Hf O Hf O O O O O Ba Ba Ag Ag Ba O O Ag Ag Ba O O O O", "tags": "01010100010011000111100111110000001010000111001100110011100000001111001121211112211112222111111121111222212212222111221122211112121121122122112111111111111111", "positions_angstrom": [[1.491, 1.993, 8.736], [1.741, 4.392, 9.85], [9.067, 2.102, 5.23], [4.412, 8.594, 12.025], [9.126, 8.83, 7.388], [1.226, 6.13, 11.821], [10.117, 4.784, 8.112], [3.852, 3.66, 6.399], [1.049, 8.034, 7.454], [4.564, 8.363, 10.348], [8.272, 7.332, 5.387], [5.706, 0.946, 7.957], [7.424, 2.309, 9.475], [0.409, 10.19, 8.701], [5.2, 6.271, 7.013], [8.322, 10.027, 5.192], [3.523, 3.583, 7.959], [0.628, 0.943, 9.673], [2.275, 5.695, 10.657], [3.45, 3.152, 13.099], [9.141, 10.134, 11.591], [2.605, 4.09, 5.486], [10.39, 8.672, 8.39], [1.134, 0.337, 11.113], [0.258, 0.381, 13.662], [8.763, 3.007, 10.132], [8.452, 9.075, 10.567], [7.128, 3.678, 12.726], [1.323, 4.971, 5.861], [8.034, 4.657, 5.584], [4.728, 7.453, 6.008], [4.507, 6.543, 8.461], [7.152, 0.854, 8.708], [3.943, 8.838, 6.303], [2.392, 7.03, 9.704], [4.949, 4.838, 6.309], [9.452, 4.47, 9.601], [9.481, 3.463, 7.408], [6.614, 1.457, 5.511], [8.233, 0.871, 7.489], [0.058, 4.29, 5.122], [7.472, 10.033, 9.616], [3.712, 5.188, 11.268], [3.684, 7.82, 9.106], [1.112, 4.947, 7.489], [1.286, 8.006, 5.842], [9.866, 1.861, 10.085], [3.599, 2.703, 10.425], [4.82, 10.1, 5.877], [6.773, 6.34, 7.275], [8.324, 3.503, 11.603], [9.689, 8.215, 9.769], [9.26, 3.594, 5.79], [5.319, 1.043, 6.367], [2.597, 3.123, 9.209], [2.905, 8.108, 12.33], [4.09, 3.589, 11.735], [9.29, 6.03, 7.472], [9.034, 8.709, 5.763], [0.013, 8.662, 5.114], [8.076, 6.075, 6.391], [2.578, 8.879, 5.453], [1.52, 6.485, 5.364], [8.101, 0.973, 5.866], [5.35, 7.425, 12.675], [1.548, 7.443, 12.853], [0.134, 10.141, 12.265], [0.404, 8.537, 12.491], [3.565, 8.89, 7.882], [4.25, 2.17, 5.97], [7.709, 7.874, 11.289], [4.742, 10.042, 12.53], [6.927, 5.333, 23.18], [9.688, 2.472, 18.575], [4.215, 5.57, 23.28], [5.56, 8.914, 19.332], [10.099, 5.258, 18.433], [8.448, 10.309, 18.317], [0.681, 0.476, 17.338], [4.331, 1.668, 23.319], [8.239, 0.219, 23.322], [0.021, 3.614, 15.955], [7.385, 5.372, 17.524], [0.346, 10.093, 15.631], [10.031, 8.24, 15.906], [6.996, 7.261, 22.494], [1.433, 3.526, 21.711], [5.293, 7.283, 23.713], [0.013, 3.451, 23.299], [5.301, 6.152, 15.594], [1.539, 8.262, 17.599], [0.66, 3.562, 17.828], [6.19, 0.173, 19.836], [3.061, 5.445, 19.053], [8.48, 1.195, 20.889], [3.814, 9.97, 18.427], [9.589, 9.041, 23.115], [2.026, 3.903, 19.784], [5.757, 6.4, 17.615], [6.643, 7.087, 19.435], [9.86, 0.684, 19.336], [8.055, 8.019, 23.886], [8.342, 6.143, 21.349], [9.205, 5.07, 22.874], [5.722, 1.917, 21.886], [2.434, 8.732, 19.268], [2.745, 2.077, 22.238], [4.925, 5.357, 21.465], [0.428, 1.77, 21.118], [2.361, 4.983, 22.717], [3.01, 10.46, 23.479], [8.514, 8.974, 21.405], [6.417, 3.839, 21.732], [4.104, 7.353, 18.84], [3.344, 9.374, 21.101], [1.1, 10.16, 19.835], [10.288, 6.73, 23.36], [4.204, 8.897, 22.949], [6.449, 6.787, 14.18], [8.24, 8.923, 16.879], [4.662, 3.618, 23.794], [5.523, 10.478, 23.44], [8.05, 3.257, 22.778], [4.757, 1.469, 16.344], [2.384, 10.386, 15.364], [8.3, 5.822, 19.302], [7.264, 4.083, 19.992], [9.416, 1.762, 22.656], [7.124, 2.621, 13.887], [0.237, 0.313, 23.267], [8.788, 0.039, 15.692], [3.046, 0.75, 17.023], [6.859, 0.077, 21.814], [0.27, 6.869, 17.253], [9.119, 7.558, 18.199], [2.908, 7.311, 23.175], [1.718, 0.181, 21.746], [7.353, 8.224, 15.02], [1.325, 6.788, 21.968], [5.83, 8.732, 21.546], [1.888, 6.887, 20.04], [0.114, 5.103, 21.357], [0.867, 8.757, 22.082], [1.942, 5.434, 17.426], [6.243, 0.271, 14.502], [6.341, 6.044, 10.445], [2.994, 0.906, 13.4], [9.356, 6.282, 11.869], [3.761, 3.926, 15.632], [2.399, 2.593, 17.367], [5.736, 3.694, 11.791], [0.55, 5.204, 14.85], [9.123, 2.239, 15.067], [6.877, 2.212, 18.26], [1.558, 6.9, 14.327], [4.666, 4.783, 18.092], [6.264, 8.594, 17.427], [7.343, 5.254, 13.167]]}, "structure_after_r2SCAN": {"cell_angstrom": [10.5, 10.5, 29.0], "elements": "O O O Si O O Si Si O O O O O O Si O O Si Si O O O Si O O Si Si Si Si O O O Si Si O O O O O O O O O Si O Si O O O O O O Si Si Si O Si O Si O Si O O Si O Si Si O O O O O O O Hf Hf O O O Hf O O O Hf O Hf Hf O O O O Hf O Hf O O Hf O Hf O Hf O O Hf O Hf O O O O O O Hf O O O O Hf Hf Hf O O O O O Hf O Hf O O O Hf Hf Hf O O Hf O Hf O O O O O Ba Ba Ag Ag Ba O O Ag Ag Ba O O O O", "tags": "01010100010011000111100111110000001010000111001100110011100000001111001121211112211112222111111121111222212212222111221122211112121121122122112111111111111111", "positions_angstrom": [[1.491, 1.993, 8.736], [1.774, 4.394, 9.853], [9.067, 2.102, 5.23], [4.452, 8.732, 11.941], [9.126, 8.83, 7.388], [1.528, 6.101, 11.922], [10.117, 4.784, 8.112], [3.852, 3.66, 6.399], [1.049, 8.034, 7.454], [4.608, 8.437, 10.285], [8.272, 7.332, 5.387], [5.706, 0.946, 7.957], [7.441, 2.314, 9.453], [0.42, 10.187, 8.679], [5.2, 6.271, 7.013], [8.322, 10.027, 5.192], [3.523, 3.583, 7.959], [0.622, 0.952, 9.646], [2.396, 5.677, 10.638], [3.52, 3.231, 12.995], [9.21, 10.229, 11.559], [2.605, 4.09, 5.486], [10.39, 8.672, 8.39], [1.195, 0.377, 11.063], [0.5, 0.114, 13.648], [8.768, 3.015, 10.147], [8.462, 9.137, 10.603], [7.112, 3.644, 12.695], [1.323, 4.971, 5.861], [8.034, 4.657, 5.584], [4.728, 7.453, 6.008], [4.507, 6.543, 8.461], [7.152, 0.854, 8.708], [3.943, 8.838, 6.303], [2.42, 7.033, 9.698], [4.949, 4.838, 6.309], [9.449, 4.466, 9.582], [9.481, 3.463, 7.408], [6.614, 1.457, 5.511], [8.233, 0.871, 7.489], [0.058, 4.29, 5.122], [7.469, 10.054, 9.622], [3.888, 5.152, 11.079], [3.708, 7.826, 9.108], [1.112, 4.947, 7.489], [1.286, 8.006, 5.842], [9.866, 1.866, 10.051], [3.62, 2.633, 10.371], [4.82, 10.1, 5.877], [6.773, 6.34, 7.275], [8.358, 3.491, 11.624], [9.618, 8.237, 9.739], [9.26, 3.594, 5.79], [5.319, 1.043, 6.367], [2.598, 3.112, 9.208], [2.89, 8.428, 12.241], [4.191, 3.566, 11.608], [9.29, 6.03, 7.472], [9.034, 8.709, 5.763], [0.013, 8.662, 5.114], [8.076, 6.075, 6.391], [2.578, 8.879, 5.453], [1.52, 6.485, 5.364], [8.101, 0.973, 5.866], [5.228, 7.44, 12.585], [1.638, 7.55, 12.715], [0.227, 10.108, 12.172], [0.379, 8.46, 12.144], [3.565, 8.89, 7.882], [4.25, 2.17, 5.97], [7.674, 8.055, 11.445], [4.91, 10.151, 12.426], [6.693, 5.543, 23.003], [9.61, 2.494, 18.317], [3.981, 5.78, 23.103], [5.423, 9.113, 19.146], [9.877, 5.285, 18.334], [8.296, 10.45, 18.096], [0.847, 0.551, 17.004], [4.098, 1.877, 23.142], [8.005, 0.428, 23.145], [0.02, 3.833, 15.8], [7.254, 5.688, 17.315], [0.645, 9.728, 15.614], [9.866, 7.912, 15.867], [6.763, 7.47, 22.317], [1.199, 3.736, 21.534], [5.06, 7.493, 23.536], [-0.221, 3.66, 23.122], [5.042, 6.328, 15.485], [1.421, 8.535, 17.303], [0.577, 3.684, 17.693], [6.02, 0.375, 19.649], [2.97, 5.63, 19.009], [8.238, 1.421, 20.711], [3.7, 10.163, 18.287], [9.356, 9.25, 22.938], [1.868, 4.088, 19.644], [5.574, 6.61, 17.46], [6.455, 7.275, 19.284], [9.577, 0.817, 19.287], [7.822, 8.228, 23.71], [8.108, 6.353, 21.172], [8.971, 5.28, 22.697], [5.488, 2.127, 21.71], [2.266, 8.972, 19.076], [2.512, 2.286, 22.061], [4.692, 5.567, 21.288], [0.194, 1.976, 20.949], [2.127, 5.192, 22.54], [2.776, 10.669, 23.302], [8.28, 9.184, 21.228], [6.183, 4.048, 21.555], [3.915, 7.565, 18.713], [3.092, 9.573, 20.923], [0.868, 10.343, 19.645], [10.054, 6.94, 23.183], [3.971, 9.107, 22.772], [6.276, 6.787, 14.092], [8.203, 8.928, 16.795], [4.428, 3.827, 23.617], [5.289, 10.688, 23.263], [7.816, 3.467, 22.601], [4.739, 1.715, 16.26], [2.645, 10.278, 15.259], [8.109, 5.989, 19.173], [7.038, 4.266, 19.811], [9.183, 1.972, 22.48], [7.086, 2.619, 13.868], [0.004, 0.522, 23.09], [9.046, -0.193, 15.54], [3.018, 0.922, 16.846], [6.625, 0.287, 21.637], [0.182, 6.95, 17.426], [9.067, 7.759, 18.319], [2.674, 7.52, 22.998], [1.485, 0.39, 21.569], [7.318, 8.194, 14.87], [1.091, 6.998, 21.791], [5.596, 8.941, 21.369], [1.579, 7.121, 19.771], [-0.116, 5.318, 21.175], [0.633, 8.966, 21.906], [1.827, 5.592, 17.386], [6.23, 0.356, 14.459], [6.584, 6.103, 10.474], [2.962, 1.111, 13.477], [9.176, 7.69, 13.652], [3.606, 4.107, 15.5], [2.323, 2.767, 17.218], [5.82, 3.583, 11.63], [0.485, 5.547, 14.79], [9.56, 1.939, 15.437], [6.676, 2.403, 18.041], [1.493, 7.304, 14.295], [4.525, 4.977, 17.993], [6.158, 8.768, 17.233], [7.121, 5.238, 13.125]]}, "run_times": ["melt and quench of 2 cells with the learned potential PET-MAD, 64 runs (158 atoms): 1,926 to 5,491 s each on 4 vCPUs (AMD EPYC, Intel Xeon).", "r²SCAN relaxation, 122 runs (158 atoms): 113 to 1,238 s each on 16 vCPUs (AMD EPYC, Intel Xeon).", "HSE06 single point, 3 runs (158 atoms): 436 to 869 s each on 16 vCPUs (AMD EPYC, Intel Xeon)."]}